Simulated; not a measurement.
{"formula": "Ca3Cd2Tl", "space_group": "Cmmm", "property": "Bader charges", "method": {"name": "r²SCAN, with Bader's analysis of the density", "program": "our DFT code", "known_error": "In our tests on over 100 crystals, our DFT code's and VASP's mean charges of an element differed by 0.01 e in the median, and by about 0.3 e at most, in perchlorates, where our DFT code's match a calculation with all the electrons."}, "notes": ["A Bader charge is not an oxidation state: in a salt it's usually smaller, and in an alloy it also counts how the atoms share the space.", "Our own script averages the atoms' charges, and gives any maximum of the density on a bond between two like atoms of a non-metal or metalloid to those atoms.", "Electrons between the atoms, as in an electride, count as an atom's unless the density has a maximum there.", "The values leave out spin–orbit coupling."], "structure": {"cell": {"a": 5.401, "b": 16.225, "c": 3.839}, "sites": [["Ca", "2a", 0, 0, 0], ["Ca", "4i", 0, 0.3334, 0], ["Cd", "4j", 0, 0.1683, 0.5], ["Tl", "2c", 0.5, 0, 0.5]], "relaxed_in": "r²SCAN", "starting_structure": "a calculated one from the Alexandria database"}, "values": {"mean_charges_e": {"Ca": 1.32, "Cd": -1.24, "Tl": -1.48}, "mean_basin_volumes_Å3": {"Ca": 15.8, "Cd": 39.0, "Tl": 42.7}}, "ground_state": {"method": "r²SCAN", "program": "our DFT code", "energy_above_hull_meV_per_atom": 3, "magnetic_order": "none"}, "run_times": {"this_property": ["Our DFT code, r²SCAN single point with Bader charges (6 atoms, 486 k-points): 26 s on 4 vCPUs (Intel Xeon)."]}}